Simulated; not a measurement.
{"formula": "SrGa2O4", "space_group": "P2_1/c", "property": "point defect", "of": {"defect": "Ga on Sr's site", "site": ["Sr", "4e", 0.4639, 0.7374, 0.151]}, "method": {"name": "HSE06 supercell at one k-point, with the atoms held where r²SCAN left them after a search in PBEsol, and corrected for its size", "program": "VASP 6.6.1, with our DFT code for the band gap and the permittivities, and pydefect 0.10.1 for the correction", "known_error": "This sort of defect wasn't checked systematically, but donors' levels deeper than 0.1 eV were 0.3 eV from measured ones on average, and anion vacancies' 0.5 eV."}, "notes": ["Only the nearest neighbours are listed, so longer bonds may be left out.", "The remaining notes are on the crystal's structure and ground state.", "The gap in r²SCAN is typically 20 to 30% too narrow, by our tests."], "caution": "Some of these results are doubtful; see the notes after them.", "values": {"host_band_gap_eV": 4.93, "stable_charges": [1, 0, -1], "transition_levels": [{"charges": "+1/0", "above_valence_band_eV": 3.56, "below_conduction_band_eV": 1.38}, {"charges": "0/-1", "above_valence_band_eV": 3.66, "below_conduction_band_eV": 1.28}]}, "structure": {"cell": {"a": 8.387, "b": 8.99, "c": 10.687, "beta": 93.98}, "sites": [["Sr", "4e", 0.0041, 0.2119, 0.3692], ["Sr", "4e", 0.4639, 0.7374, 0.151], ["Ga", "4e", 0.1777, 0.0559, 0.1402], ["Ga", "4e", 0.2201, 0.5645, 0.3697], ["Ga", "4e", 0.2945, 0.1078, 0.6206], ["Ga", "4e", 0.3043, 0.5948, 0.8901], ["O", "4e", 0.0212, 0.0114, 0.8203], ["O", "4e", 0.1524, 0.2439, 0.076], ["O", "4e", 0.2173, 0.5647, 0.0419], ["O", "4e", 0.2261, 0.7495, 0.2926], ["O", "4e", 0.2594, 0.5859, 0.5395], ["O", "4e", 0.2829, 0.0792, 0.2983], ["O", "4e", 0.3516, 0.0585, 0.7859], ["O", "4e", 0.4903, 0.161, 0.5669]], "relaxed_in": "r²SCAN", "starting_structure": "a calculated one from the Materials Project"}, "ground_state": {"method": "r²SCAN", "program": "our DFT code", "energy_above_hull_meV_per_atom": 0, "magnetic_order": "none"}, "notes_on_the_results": {"notes": ["Charges from +1 to −1 were calculated, in a supercell of 112 atoms whose images lie 12.3 Å apart. There, at one mean-value k-point, away from Γ, VASP relaxed 13 defect structures with PBEsol, and then, with r²SCAN, the best at each charge that the defect held. A relaxation stops, often at its first step in the second functional, once it is predicted to gain under 4 meV more in the first or 8 meV in the second, and that gain is counted. One that runs out of steps may have up to 50 meV left. The size correction (after Kumagai and Oba) uses a static permittivity of 8.4 to 11.0 by axis. Of two sites it is on the one that is lowest at a charge of +1, by 0.17 eV in PBEsol. Its other charges were started only there, and on another site its levels may differ.", "VASP then ran HSE06 on three of the defect's structures and on the perfect cell, with the atoms held. Those are the states that were stable in r²SCAN or might become so, and the hybrid hasn't tested any other charge. The valence-band top is the perfect cell's highest level, moved by r²SCAN's step from its k-point to the true top, and the gap of 4.9 eV is HSE06's by our DFT code.", "As the Fermi level rises through the gap, the defect's charge goes from +1 to 0, then −1. (+1/0) lies 3.56 eV above the valence-band top and 1.38 eV below the conduction-band bottom. (0/−1) lies 3.66 eV above the valence-band top and 1.28 eV below the conduction-band bottom.", "Counting from the valence-band top, the study from r²SCAN's energies, in the same gap, has (+1/0) at 3.55 eV; (0/−1) at 3.70 eV.", "At a charge of +1, it has 5 O at 1.94 to 2.23 Å, where Sr had 6 O at 2.46 to 2.78 Å (of which 1 O is now 3.22 Å away), and one O atom has moved 0.8 Å towards the defect's site. At a charge of 0, with one unpaired electron and 53% of the atoms' spin on one Ga, it has 3 O at 1.99 to 2.05 Å, where Sr had 6 O at 2.46 to 2.78 Å (of which 3 O are now 2.85 to 3.24 Å away), and lies 0.6 Å off the site. At a charge of −1, it has 4 O at 2.26 to 2.77 Å, where Sr had 6 O at 2.46 to 2.78 Å (of which 2 O are now 2.98 to 3.22 Å away), and lies 0.3 Å off the site.", "The charge 0 is stable by only 0.05 eV, which is within this method's error, so it may not be stable at all. HSE06 often makes so wide a gap too narrow, by a few tenths of an eV or, in the widest, by over 2 eV, so levels may lie further from one edge or both than is given, and one just inside the true gap may be missed."]}, "run_times": {"this_property": ["Our DFT code, r²SCAN single point (56 atoms, 12 k-points): 14 s on 16 vCPUs (AMD EPYC).", "Our DFT code, HSE06 single point (56 atoms, 8 k-points): 3.0 min on 32 vCPUs (AMD EPYC).", "Our DFT code, r²SCAN single point with band energies (56 atoms, 30 k-points, bands at 4 k-points): 21 s on 16 vCPUs (AMD EPYC).", "Our DFT code, r²SCAN DFPT Γ-point phonons, permittivity and Born charges with their ground state (56 atoms, 12 k-points, further k-points of its own for the field's response): 7.0 min on 16 vCPUs (AMD EPYC).", "pydefect, finite-size charge corrections, 13 runs: 2 to 4 s each on 4 vCPUs, summing to 37 s.", "Its runs, timed or not, include those on the perfect crystal, and the semilocal search for the defect's structures."]}}